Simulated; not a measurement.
{"formula": "Ag2Ta4O11", "space_group": "R-3c", "property": "vacancy", "of": {"defect": "Ag vacancy", "charge": 0}, "method": {"name": "r²SCAN supercell, relaxed in a fixed cell", "program": "dft", "known_error": "In 25 pure metals the vacancy's energy was 0.3 eV from the measured one on average and up to 1.1 eV off, and five vacancies other than O's in compounds with a gap were 0.2 to 1.1 eV too low; no alloy or metallic compound was checked, and of magnetic compounds only two oxides, whose O vacancies were 0.3 and 0.9 eV too high."}, "notes": ["It is in a supercell of 102 atoms that repeats every 10.8 Å.", "In the compound the chemical potential of Ag is at most its element's, and wherever it is lower, the vacancy costs less by as much.", "Only the neutral defect was calculated, though in a crystal with a gap a charged one may cost less.", "The values leave out spin–orbit coupling.", "The remaining notes are on the crystal's structure and ground state.", "r²SCAN puts Cu's and Ag's filled d levels too high, so such a compound's gap is typically 0.8 to 1.5 eV too narrow, and can close."], "caution": "Some of these results are doubtful; see the notes after them.", "values": {"formation_energy_with_its_atom_put_in_its_element_eV": 1.21, "the_same_with_no_atom_moved_eV": 1.5, "element_as": "fcc Ag (space group Fm-3m)", "change_of_net_moment_muB": null}, "structure": {"cell": {"a": 6.213, "c": 36.957}, "sites": [["Ag", "12c", 0, 0, 0.1707], ["Ta", "6b", 0, 0, 0], ["Ta", "18e", 0.3635, 0, 0.25], ["O", "12c", 0, 0, 0.0932], ["O", "18e", 0.752, 0, 0.25], ["O", "36f", 0.0347, 0.2768, 0.531]], "relaxed_in": "r²SCAN", "starting_structure": "a calculated one from the Materials Project"}, "ground_state": {"method": "r²SCAN", "program": "dft", "energy_above_hull_meV_per_atom": 0, "magnetic_order": "none"}, "notes_on_the_results": {"notes": ["Relaxing moves the nearest atoms: 7 O by between 0.03 Å inwards and 0.09 Å outwards.", "It has a moment of 0.75 μB. This cell's electrons don't divide between the spins in whole numbers, as a lone defect's would, so its moment is unsure. The crystal's gap in r²SCAN is 2.89 eV, and the vacancy leaves 1.0 holes in the valence band or near it. Electrons or holes crowd the band of so small a cell, and an estimate of that, 0.05 eV, has been taken off the energy.", "Many real oxides, nitrides and halides trap a hole on one or two anions beside a cation's vacancy, and a functional without exact exchange tends to spread it. So such a vacancy's empty levels may lie much deeper in the gap, and nothing here shows that it is a shallow acceptor.", "A learned potential (PET-OMat) gave DFT its first guess. It also pushed the atoms around this vacancy to look for other minima, and the lowest that it reached in that way led DFT to the same energy as another starting structure."]}, "run_times": {"this_property": ["The learned potential PET-OMat, relaxations of a supercell with a vacancy (101 atoms, 1 defect position): 1.8 min on 16 vCPUs (AMD EPYC).", "r²SCAN relaxation in a fixed cell, 5 runs (5 k-points): from 41 s (102 atoms, 6 steps) to 85 s (101 atoms, spin-polarised, 6 steps) on 16 vCPUs (AMD EPYC), summing to 5.1 min.", "r²SCAN single point, 8 runs (101 atoms, spin-polarised): from 42 s (5 k-points) to 2.5 min (18 k-points) on 16 vCPUs (AMD EPYC), summing to 8.6 min.", "r²SCAN single point, 2 runs (34 atoms): 11 s (15 k-points) and 26 s (54 k-points) on 4 vCPUs (AMD EPYC).", "Together these used 4.2 vCPU-hours.", "Its runs, timed or not, include those on the perfect crystal, but not any shared ones behind its element's energy."]}}